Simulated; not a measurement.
{"formula": "PbMgHgF6", "space_group": "P-31c", "property": "spin–orbit splittings at the band edges", "method": {"name": "r²SCAN with spin–orbit coupling", "program": "dft", "known_error": "In our tests on 11 semiconductors with no atom heavier than tellurium, r²SCAN's split-off energies were typically 5% under the measured ones (in Carrier and Wei, arXiv:cond-mat/0403409), while its gaps are usually too narrow, and its spin splittings have had only one test against measurement (Sakano et al., arXiv:1205.3005)."}, "notes": ["The bands, and so the gap, were made self-consistent with spin–orbit coupling, with no atom moved.", "The crystal has an inversion, which with time reversal keeps every level twofold, so no band's spins are split.", "Coordinates of k are in the reciprocal axes of the conventional cell.", "The remaining notes are on the crystal's structure and ground state.", "Without spin–orbit coupling, the gap in r²SCAN of a halide of Tl or Pb is typically about 10% too narrow.", "With spin–orbit coupling a gap in r²SCAN is usually too narrow, so it needn't be nearer the real one than the gap without."], "structure": {"cell": {"a": 5.702, "c": 9.994}, "sites": [["Pb", "2b", 0, 0, 0], ["Mg", "2c", "1/3", "2/3", 0.25], ["Hg", "2d", "2/3", "1/3", 0.25], ["F", "12i", 0.0413, 0.3769, 0.1393]], "relaxed_in": "r²SCAN", "starting_structure": "a calculated one from the Alexandria database"}, "values": {"r²SCAN_gap_without_the_coupling_eV": 3.33, "r²SCAN_gap_with_the_coupling_eV": 3.23, "valence_top_at": "near k = (0.33, 0.33, 0.42)", "conduction_bottom_at": "Γ", "valence_spin_splitting_meV": 0, "valence_spin_splitting_coefficient_α_eV_Å": 0, "conduction_spin_splitting_meV": 0, "conduction_spin_splitting_coefficient_α_eV_Å": 0}, "ground_state": {"method": "r²SCAN", "program": "dft", "energy_above_hull_meV_per_atom": 55, "magnetic_order": "none"}, "notes_on_the_results": {"notes": ["Without the coupling, neither edge is a threefold level that lies clear of the other bands, so no split-off energy is given."]}, "run_times": {"this_property": ["r²SCAN+SOC single point with band energies (18 atoms, 48 k-points, with a search for the band edges over many further k-points): 10 s on 16 vCPUs (Intel Xeon)."]}}